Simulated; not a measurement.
{"formula": "ZnScCrS4", "space_group": "Imma", "property": "lattice thermal conductivity", "of": {"temperature_K": 300}, "method": {"name": "the phonons' Boltzmann equation with three-phonon, four-phonon and isotope scattering but none by spins, and wave-like tunnelling between branches, on forces from r²SCAN", "program": "The DFT code, phono3py 4.13 and FourPhonon 1.3, with our own scripts for the force constants", "known_error": "In our test of r²SCAN near 300 K on 44 crystals that are bonded in three dimensions, it lay typically 13% above single crystals' measured values and 50% above polycrystals', and one in ten was off by a factor of 2. None of those was a metal or a magnet, or held hydrogen."}, "notes": ["The conductivity is a mean over directions, for the perfect lattice as it is at 0 K, whether or not that survives to this temperature.", "The force constants were fitted to the forces in 50 randomly displaced supercells, with Born charges found by perturbation theory with PBEsol+U, on the crystal as relaxed in that, with a U of 2.8 eV on Cr.", "The forces are those of the antiferromagnetic state that was calculated, at 0 K. Heat that the spins carry is left out, and so is their scattering of phonons. That scattering would lower the lattice's part, above all where the spins are disordered. In our test at 300 K, MnF₂, MnO and MnTe, and NiO and Fe₂O₃ with a U, came out at 0.7 to 1.4 times their measured conductivities, but Cr₂O₃ at 3.4 times.", "The strongest bonds set the cubic forces' share, which says little of a loosely held atom.", "The carriers' medians are weighted by the heat that each mode carries, and that of the free path needn't be the product of the other two. These medians follow whichever modes still carry the heat, so more scattering can raise them.", "Branches are counted from the lowest at each wavevector.", "The phonons' mesh has 630 wavevectors, and a listed mode's share of the heat is that of all its equivalent wavevectors together. The modes nearest Γ also stand for the longer waves that the mesh misses, so their shares, and those of the lowest frequencies, depend on the mesh.", "Tunnelling between branches is in the conductivity, and is left out of the shares of the heat and of the medians.", "The crystal is taken as perfectly ordered, and any mixing of its elements on one kind of site, as in a solid solution, would usually lower the conductivity, and greatly if their masses differ widely.", "An element's sites are numbered in the order in which the structure lists them.", "The heat capacity and the diffusivity too are the vibrations' alone.", "Wavevectors q are in the reciprocal axes of the conventional cell.", "The remaining notes are on the crystal's structure and ground state.", "r²SCAN can choose the wrong magnetic order, or give one to a crystal that really has none."], "caution": "The crystal's structure or ground state is in some doubt; see the notes after the results.", "structure": {"cell": {"a": 7.238, "b": 7.263, "c": 10.244}, "sites": [["Zn", "4e", 0, 0.25, 0.6281], ["Sc", "4c", 0.25, 0.25, 0.25], ["Cr", "4a", 0, 0, 0], ["S", "8h", 0, 0.0058, 0.237], ["S", "8i", 0.2279, 0.25, 0.9999]], "relaxed_in": "r²SCAN", "starting_structure": "a calculated one from the Alexandria database"}, "values": {"conductivity_W_per_m_K": 11, "conductivity_by_axis_W_per_m_K": {"a": 11, "b": 12, "c": 12}, "isotopically_pure_conductivity_W_per_m_K": 12, "conductivity_in_100_nm_grains_W_per_m_K": 4.8, "conductivity_by_axis_within_one_100_nm_grain_W_per_m_K": {"a": 4.9, "b": 5.1, "c": 4.5}, "frequency_below_which_heat_is_carried_in_100_nm_grains_cm-1": {"50%": 73, "90%": 187}, "percent_of_heat_by_the_lowest_three_branches_in_100_nm_grains": 68, "lattice_thermal_diffusivity_mm2_per_s": 6.0, "isochoric_heat_capacity_MJ_per_m3_K": 1.92, "heat_carriers": {"median_free_path_nm": 190, "median_speed_km_per_s": 3.2, "median_lifetime_ps": 43, "percent_of_heat_capacity_that_carries_half_the_heat": 0.41}, "frequency_below_which_heat_is_carried_cm-1": {"50%": 48, "90%": 134}, "percent_of_heat_by_frequency_cm-1": {"0 to 20": 6, "20 to 40": 33, "40 to 60": 25, "60 to 80": 16, "80 to 100": 7, "100 to 120": 2, "120 to 140": 3, "140 to 160": 3, "160 to 180": 2, "over 180": 5}, "percent_of_heat_by_branch": {"1": 27, "2": 37, "3": 23, "4": 1, "5": 0, "6": 0, "7 to 42": 12}, "modes_that_carry_the_most_heat": [{"branch": 2, "at": "q = (1/9, 0, 0)", "equivalent_wavevectors": 2, "frequency_cm-1": 18, "speed_km_per_s": 3.5, "lifetime_ps": 510, "percent_of_heat": 3.8}, {"branch": 1, "at": "q = (0, 0, 1/5)", "equivalent_wavevectors": 2, "frequency_cm-1": 22, "speed_km_per_s": 3.3, "lifetime_ps": 370, "percent_of_heat": 3.6}, {"branch": 2, "at": "q = (0, 1/7, 0)", "equivalent_wavevectors": 2, "frequency_cm-1": 24, "speed_km_per_s": 3.6, "lifetime_ps": 280, "percent_of_heat": 3.1}, {"branch": 2, "at": "q = (0, 0, 1/5)", "equivalent_wavevectors": 2, "frequency_cm-1": 24, "speed_km_per_s": 3.5, "lifetime_ps": 270, "percent_of_heat": 3.0}, {"branch": 1, "at": "q = (1/9, 1/7, 0)", "equivalent_wavevectors": 4, "frequency_cm-1": 29, "speed_km_per_s": 3.4, "lifetime_ps": 180, "percent_of_heat": 2.8}, {"branch": 2, "at": "q = (1/9, 1/7, 1/5)", "equivalent_wavevectors": 8, "frequency_cm-1": 38, "speed_km_per_s": 3.5, "lifetime_ps": 90, "percent_of_heat": 2.7}, {"branch": 3, "at": "q = (1/9, 0, 0)", "equivalent_wavevectors": 2, "frequency_cm-1": 32, "speed_km_per_s": 6.2, "lifetime_ps": 110, "percent_of_heat": 2.7}, {"branch": 3, "at": "q = (0, 1/7, 0)", "equivalent_wavevectors": 2, "frequency_cm-1": 42, "speed_km_per_s": 6.3, "lifetime_ps": 77, "percent_of_heat": 2.7}], "heat_capacity_weighted_anharmonic_linewidth_percent_of_frequency": 1.2, "cubic_forces_at_classical_thermal_displacements_percent_of_harmonic": 18, "four_phonon_percent_of_heat_carrying_phonons_scattering": 5, "tunnelling_percent_of_conductivity": 2}, "ground_state": {"method": "r²SCAN", "program": "dft", "energy_above_hull_meV_per_atom": 30, "magnetic_order": "antiferromagnetic"}, "notes_on_the_results": {"notes": ["The conductivity would be 6% higher without four-phonon scattering, and unchanged in the relaxation-time approximation.", "Our own correction for the longest sound waves, which phono3py's mesh samples poorly, gives 17% of the conductivity.", "The grains' walls are taken to scatter every phonon. The conductivity in grains includes 0.25 W/(m K) of tunnelling, which was calculated again with the walls' scattering added to the modes' widths. The values by axis within one grain include tunnelling.", "By the fitted force constants, the lowest optical mode at Γ is 96 cm⁻¹, with 45% of its kinetic energy on Zn, 30% on Sc and 25% on S (16% on S1); and the lowest mode of the waves that double the cell, at q = (0, 1/2, 1/2), is 67 cm⁻¹, moving the atoms mostly along a, with 45% of its kinetic energy on S (35% on S1), 33% on Sc and 16% on Zn. A mode can be low because its atoms are heavy, so these shares needn't show which atom is held most loosely.", "A separate calculation of its harmonic spectrum, by frozen waves, found no imaginary mode at its own wavevectors.", "The remaining notes are on the crystal's structure and ground state.", "Without a U, the gap in r²SCAN of a compound with moments on an open d shell can be several times too narrow."]}, "run_times": {"this_property": ["Drawing of randomly displaced supercells: 3 s on 4 vCPUs (AMD EPYC).", "r²SCAN single point, 54 runs (spin-polarised): from 24 s (84 atoms, 4 k-points) to 3.6 min (140 atoms, 12 k-points) on 16 vCPUs (AMD EPYC), summing to 62 min.", "PBEsol+U single point (28 atoms, 24 k-points, spin-polarised): 28 s on 4 vCPUs (AMD EPYC).", "PBEsol+U single point, 2 runs (28 atoms, spin-polarised): 15 s (72 k-points) and 29 s (128 k-points) on 16 vCPUs (AMD EPYC).", "PBEsol+U relaxation, 2 runs (28 atoms, spin-polarised): 15 s (36 k-points, 2 steps) and 17 s (24 k-points, 5 steps) on 16 vCPUs (AMD EPYC).", "PBEsol+U single point with band energies, 3 runs (28 atoms, 72 k-points, spin-polarised): from 21 s (bands at 6 k-points) to 42 s (bands at 70 k-points) on 16 vCPUs (AMD EPYC), summing to 85 s.", "PBEsol+U DFPT permittivity and Born charges with their ground state (28 atoms, 54 k-points, further k-points of its own for the field's response, spin-polarised): 2.8 min on 16 vCPUs (AMD EPYC).", "phono3py and FourPhonon, phonon Boltzmann transport with three-phonon scattering and randomly sampled four-phonon processes, after a fit of force constants to given forces (14 atoms, 630 three-phonon q-points): 5.2 min on 16 vCPUs (AMD EPYC).", "Together these used 19 vCPU-hours."]}}